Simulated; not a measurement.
{"formula": "CaYPd4In2", "space_group": "P-6m2", "property": "orbital make-up of the electronic states", "method": {"name": "r²SCAN, with Löwdin's projections of the states", "program": "our DFT code", "known_error": "In our tests on 61 crystals, our DFT code and VASP agreed within 0.05 eV on a centre and 1 point on a share nine times in ten, but another choice of orbitals often changes a share by 10 to 60% of itself, and typically moves a centre by 0.1 eV, or by 0.3 for an early metal's d and 0.7 for a metal's p."}, "notes": ["Our DFT code projects the states on free atoms' orbitals, made orthogonal by Löwdin's method, and our own script averages over energy, so counts and shares are approximate.", "A shell's centre is the mean energy of the middle 80% of its filled states, over all its element's atoms, and its marks are the means around their 10% and 90% points. Its count includes its share of the bonds, so a formally empty shell has one too.", "Energies are from the Fermi level, and states are counted down to −12 eV, or −17 for Y 4d, In 5s and In 5p. A shell may have gaps between its marks, so its centre is a mean and needn't be a level. Weight in a distant band can pull a mark far out, and the centre too.", "Densities of states are of both spins, and are converged to about 5%, except beside narrow peaks and in dips. Those at the Fermi level are averaged over about 0.1 eV, so beside a steep edge they take in its tail.", "The rest of the states lies in shells that aren't named, such as most elements' outer s, or in no orbital, as between the atoms. Most metals' empty p shells aren't projected on, so their neighbours' counts and shares take in part of that weight.", "The empty d shell of Ca is projected on for the shares, and not for the counts.", "The d shells of Ca and Y are wide enough to take in part of the neighbours' states, so their weight in the filled states and at the Fermi level can be too high.", "These states are calculated without spin–orbit coupling, which would split In 5p."], "values": {"filled_shells": {"Y 4d": {"electrons_per_atom": 1.9, "centre_eV": -2.58, "lower_mark_eV": -5.5, "upper_mark_eV": -0.3}, "Pd 4d": {"electrons_per_atom": 9.4, "centre_eV": -3.06, "lower_mark_eV": -4.2, "upper_mark_eV": -1.9}, "In 5s": {"electrons_per_atom": 1.3, "centre_eV": -5.87, "lower_mark_eV": -7.4, "upper_mark_eV": -1.3}, "In 5p": {"electrons_per_atom": 2.2, "centre_eV": -2.77, "lower_mark_eV": -4.7, "upper_mark_eV": -0.3}}, "states_at_the_fermi_level_per_eV_per_atom": 0.5, "mean_states_per_eV_per_atom_in_ranges_from_the_fermi_level": {"−1.5 to 0 eV": 0.42, "−0.3 to 0 eV": 0.46, "0 to 0.3 eV": 0.53, "0 to 1.5 eV": 0.48}, "shares_at_the_fermi_level_percent": {"In 5p": 36, "Pd 4d": 19, "Y 4d": 18, "Ca 3d": 8, "In 5s": 3, "the rest": 16}, "states_at_the_fermi_level_per_eV_per_atom_of_its_element": {"Ca 3d": 0.32, "Y 4d": 0.73, "Pd 4d": 0.19, "In 5s": 0.059, "In 5p": 0.72}}, "structure": {"cell": {"a": 4.587, "c": 8.969}, "sites": [["Ca", "1a", 0, 0, 0], ["Y", "1d", "1/3", "2/3", 0.5], ["Pd", "2g", 0, 0, 0.3377], ["Pd", "2h", "1/3", "2/3", 0.1735], ["In", "2i", "2/3", "1/3", 0.2503]], "relaxed_in": "r²SCAN", "starting_structure": "a calculated one from the Open Quantum Materials Database"}, "ground_state": {"method": "r²SCAN", "program": "our DFT code", "energy_above_hull_meV_per_atom": 11, "magnetic_order": "none"}, "notes_on_the_results": {"notes": ["Within 1.5 eV of the Fermi level the density of states, per eV and atom and averaged over about 0.1 eV, is highest (0.58) at +1.45 eV. Within 1.5 eV of the Fermi level it is lowest (0.30) at −1.00 eV."]}, "run_times": {"this_property": ["Our DFT code, r²SCAN single point with density of states, 2 runs (8 atoms, 324 k-points, 2,312-point k-mesh for the density of states): 66 to 73 s each on 4 vCPUs (AMD EPYC).", "Of these, the runs added for the analysis of the shells (methods run: r²SCAN) used 4.9 vCPU-minutes.", "Of these, the runs added for the analysis of the Fermi level (methods run: r²SCAN) used 4.4 vCPU-minutes.", "A calculation may also rest on runs that weren't added for it."]}}